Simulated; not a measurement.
{"formula": "KCuZrTe3", "space_group": "P2_1/m", "property": "electric field gradients and quadrupole couplings", "method": {"name": "r²SCAN+rVV10", "program": "dft", "known_error": "In our tests on 74 crystals, 83 quadrupole couplings of various elements lay typically 10% from the measured ones, and within 25% four times in five, though small ones can be far off."}, "notes": ["The gradients are for atoms at rest. Vzz is the tensor's principal value of largest size. A coupling is the size of eQVzz/h, for the isotope's tabulated quadrupole moment Q (Stone, IAEA, INDC(NDS)-0833, 2021). A site's number counts its element's sites in the structure's order.", "Spin–orbit coupling is left out, which can move the gradients at and beside Te. In our tests it moved some heavy elements' by next to nothing, and Bi's in Bi₂Se₃ by over half.", "The remaining notes are on the crystal's structure and ground state.", "r²SCAN+rVV10 puts Cu's and Ag's filled d levels too high, so such a compound's gap is typically 0.6 to 1.1 eV too narrow, and can close."], "caution": "Some of these results are doubtful; see the notes after them.", "values": {"sites": {"K": {"Vzz_1e21_V_per_m2": 0.78, "asymmetry": 0.97, "isotope": "39K", "quadrupole_coupling_size_MHz": 1.14, "highest_NQR_line_MHz": 0.655}, "Cu": {"Vzz_1e21_V_per_m2": 1.76, "asymmetry": 0.03, "Vzz_axis": "at 24° to its shortest bond (to Te)", "isotope": "63Cu", "quadrupole_coupling_size_MHz": 9.37, "highest_NQR_line_MHz": 4.68}, "Zr": {"Vzz_1e21_V_per_m2": -3.16, "asymmetry": 0.04, "isotope": "91Zr", "quadrupole_coupling_size_MHz": 13.4, "highest_NQR_line_MHz": 4.03}, "Te1": {"Vzz_1e21_V_per_m2": 16.5, "asymmetry": 0.33}, "Te2": {"Vzz_1e21_V_per_m2": -13.1, "asymmetry": 0.42}, "Te3": {"Vzz_1e21_V_per_m2": -5.57, "asymmetry": 0.51}}}, "structure": {"cell": {"a": 8.573, "b": 4.133, "c": 10.797, "beta": 111.64}, "sites": [["K", "2e", 0.2237, 0.25, 0.1942], ["Cu", "2e", 0.4154, 0.25, 0.8955], ["Zr", "2e", 0.8003, 0.25, 0.3303], ["Te", "2e", 0.4297, 0.25, 0.6592], ["Te", "2e", 0.7423, 0.25, 0.0547], ["Te", "2e", 0.9396, 0.25, 0.6282]], "relaxed_in": "r²SCAN+rVV10", "starting_structure": "a calculated one from the Alexandria database"}, "ground_state": {"method": "r²SCAN+rVV10", "program": "dft", "energy_above_hull_meV_per_atom": 0, "magnetic_order": "none"}, "notes_on_the_results": {"notes": ["By Löwdin's projections, Cu's d orbitals hold 9.80 electrons, and dxy + dx²−y² − (dxz + dyz)/2 − dz² is +0.04, with z along the axis of Vzz. These counts move charge from anions to cations, so they compare only between sites with like neighbours, and to about 0.03 electron. A positive imbalance makes Vzz more positive, but uneven p orbitals, which aren't counted, often outweigh it.", "Where the asymmetry is near 1, Vzz's sign and axis say little.", "The remaining notes are on the crystal's structure and ground state.", "Spin–orbit coupling takes the ground state's density of states at the Fermi level from 0.00 to 0.02 per eV per atom."]}, "run_times": {"this_property": ["r²SCAN+rVV10 single point with electric field gradients, 2 runs (12 atoms): 17 s (546 k-points) and 31 s (240 k-points) on 16 vCPUs.", "r²SCAN+rVV10 single point (12 atoms, 240 k-points): 14 s on 16 vCPUs (AMD EPYC).", "Together these used 17 vCPU-minutes."]}}